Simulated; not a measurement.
{"formula": "RhCu3Ga3", "space_group": "P6_3/m", "property": "optical response and colour of a metal", "method": {"name": "r²SCAN", "program": "dft", "known_error": "In our tests on 21 metals, its reflectance near 633 nm missed the measured one by 4 percentage points in the median, but by 19 to 28 in copper, TiN and AuAl₂, and in an earlier test by 38 in VN."}, "notes": ["The spectrum is that of independent particles, without local fields or spin–orbit coupling. The free electrons' damping isn't calculated, but taken as 0.1 eV. The transitions between bands are smeared by 0.1 eV, and their lifetimes, which would smooth peaks and dips, are left out.", "A reflectance is a flat surface's at normal incidence, and the colour is that of its mirror reflection in daylight. They and ε are means over polarisations. The film is free-standing and has that mean ε, and the sunlight is AM1.5G. The sphere is far smaller than the wavelength, and a value for a range is a mean over photon energy. The dip is the lowest clear local minimum from 390 to 750 nm, and its place is only rough.", "r²SCAN puts the filled d bands of Cu too high, so any transitions from them begin too low, in a true metal by some tenths of an eV.", "The lowest plasmon is taken as the first energy at which ε₁ rises through zero with an ε₂ under 2, or under 5 if that zero is sharp. The strongest peak of energy loss can lie far higher. Over 8 eV ε₁ often grazes zero, so the plasmon can be many eV wide, and another zero could have counted. Its energy hasn't been tested against measurement."], "structure": {"cell": {"a": 7.161, "c": 4.133}, "sites": [["Rh", "2c", "1/3", "2/3", 0.25], ["Cu", "6h", 0.0503, 0.2277, 0.25], ["Ga", "6h", 0.4513, 0.364, 0.25]], "relaxed_in": "r²SCAN", "starting_structure": "a calculated one from the Alexandria database"}, "values": {"unscreened_plasma_energy_of_free_electrons_eV": 5.28, "least_unscreened_plasma_energy_over_polarisations_eV": 4.32, "polarisation_of_plasmon_and_onset": "along c", "lowest_plasmon_eV": 16.24, "interband_onset_eV": null, "reflectance_percent": {"450 nm": 51, "550 nm": 47, "633 nm": 55, "650 nm": 56}, "permittivity_at_633_nm": {"ε1": -2.9, "ε2": 16}, "dip_in_reflectance": {"wavelength_nm": 540, "reflectance_percent": 47}, "interband_ε2": {"0.5 eV": 97, "0.75 eV": 50, "1 eV": 23, "1.25 eV": 16, "1.5 eV": 15, "2 eV": 15, "3 eV": 16, "5 eV": 9.3}, "plasmonic_quality_−ε1/ε2_at_633_nm": 0.18, "colour_CIELAB": {"L*": 76, "a*": 5, "b*": -2, "C*": 5}, "sunlight_absorbed_by_an_opaque_piece_percent": 37, "daylight_through_a_10_nm_film_percent": 28, "width_of_hyperbolic_range_eV": 0.0, "absorption_of_a_small_sphere_in_water_um2_per_um3": {"400 to 700 nm": 16, "700 to 1350 nm": 5.5}, "mean_interband_ε2_from_800_to_2500_nm": 34}, "ground_state": {"method": "r²SCAN", "program": "dft", "energy_above_hull_meV_per_atom": 67, "magnetic_order": "none"}, "notes_on_the_results": {"notes": ["The free electrons' plasma energy is 5.28 eV (4.3 across c and 6.8 along c). The plasmon is given for light polarised along c, where the crystal conducts best. That polarisation's ε₁ first rises through zero at 2.32 eV, but with an ε₂ of 13 that is too damped to count as a plasmon. The lowest zero that is sharp, or has little loss, is the plasmon at 16.24 eV.", "Up to 8 eV, the mean ε₂ of the transitions between bands has a local peak of 18 at 1.8 eV. For light polarised along c, the ε₂ of the transitions between bands is already over 1 at 0.3 eV, the lowest energy that is looked at, so no onset is given. A clear window, in which it stays under 1 just above the plasmon, is looked for only where the plasmon lies under 5 eV.", "The absorption of a small sphere of it in water has no strong, clear peak between 0.5 and 5 eV, but rises to 52 μm² per μm³ by 5 eV. The sphere's plasmon needs ε₁ near −3.5 and a small ε₂.", "From 2.46 eV to 2.86 eV, ε₁ is negative for one polarisation and positive for another, and that is the widest of several such stretches. But to count as hyperbolic it has to be larger in size than ε₂ in both, and no such range is 0.05 eV wide. Within that stretch it comes nearest at 2.65 eV, where ε is 1.6 + 18i across c and −1.4 + 15i along c."]}, "run_times": {"this_property": ["r²SCAN single point with independent-particle optics (14 atoms, 396 k-points, 184 bands, k·p interpolation between the k-points): 3.3 min on 4 vCPUs (Intel Xeon)."]}}